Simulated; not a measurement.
{"material": "amorphous SiO₂/largely crystalline HfO₂ with an oxide layer of Ba, at 10.9×10¹⁴ cations/cm²", "family": "thinner and thicker dipole layers between amorphous silica and largely crystalline hafnia", "design": {"dopant": "Ba", "codopant": null, "share": 50, "cations": 12}, "added_cations_1e14_per_cm2": {"Ba": 10.88}, "method": "Learned potentials made this structure. NEP89 quenched the two films, and PET-MAD relaxed them, and then, with every mass set to 25 u, melted the middle of the stack at 5000 K, held it at 3200 K for 4.5 ps, cooled it to 1400 K in 9 ps and then to 100 K, and relaxed it. r²SCAN at 500 eV (PAW, Γ point, dipole correction) then relaxed it for up to 12 steps, towards 0.12 eV/Å. Atoms tagged 0 stayed where the potentials put them, and those tagged 2 moved as one body. The undoped stacks' and crystalline oxides' values were calculated beforehand in the DFT code, with the same PAW files. A threshold shift is the vacuum step of a blank, which is the same stack with a layer of HfO₂, less this stack's. The blank's layer has as many cations as this one. What HSE06 adds to the blank is taken from a blank with eight. No cell was tested for whether bonds still join the silica to the hafnia.", "check_against_measurements": "At this dose the method failed its check. With La, Al and Y, mean shifts from the blank were 0.37 V off, where predicting no shift gives 0.29, though the three came out in the measured order. From the stack with no layer, which wasn't the check's zero, they were 0.20 V off. The measured values were interpolated or scaled from other doses, and the other elements and quantities are unchecked at this one. No measured shift was compared for Ba.", "limits": "There is no silicon channel, gate metal or fixed charge, and the layer was put at the interface by hand. The potentials have no explicit long-range electrostatics. PET-MAD's energies favour large dipoles more than r²SCAN's do, so it probably exaggerates differences between layers. The slab's free faces can set its gap. The melt's height is fixed by an assumed volume for each oxide, which the added thickness mostly repeats.", "note": "This is one small glass. Its step scatters from glass to glass by 0.6 to 1.2 V, depending on the layer, so only the mean of many is a prediction. A state's shares are as the DFT code divides it among the atoms, and another division would give other shares.", "zero_of_the_shifts": "The blank only adds HfO₂ to HfO₂, which should shift nothing, yet its vacuum step lies 0.41 ± 0.05 V from that of the stack with no layer, for an unknown cause. So the zero of these shifts is unsure by about that much, and those from the blank were mostly more negative than the measured ones.", "threshold_shift_of_all_cells_V": {"mean": -1.905, "standard_error": 0.092, "cells": 128, "mean_from_the_stack_with_no_layer": -1.495}, "r2SCAN": {"vacuum_step_hafnia_less_silica_eV": -1.696, "slab_gap_eV": 2.779, "highest_filled_state_shares": {"Si": 0.0, "O": 0.9, "Hf": 0.0, "Ba": 0.1}, "lowest_empty_state_shares": {"Si": 0.0, "O": 0.46, "Hf": 0.54, "Ba": 0.0}, "threshold_shift_V": -0.101, "largest_force_left_eV_per_angstrom": 0.107, "dopants": {"Ba": {"effective_coordination_number": 5.68, "oxygen_bond_angstrom": 2.708, "share_of_its_oxygens_on_Si": 0.52, "share_of_its_oxygens_on_Hf": 0.52}}, "Si_O_Si_bridges": 41, "oxygens_on_one_Si": 14, "O_O_bonds": 0}, "structure_from_the_learned_potentials": {"cell_angstrom": [10.5, 10.5, 32.0], "elements": "Si O Si O O O O Si Si Si O Si Si O O O O O Si O O O Si Si O O Si O O Si Si O Si O O O O O Si O O Si O O O O O Si Si O O O O Si Si O O O O O O Si Si O O O O Si O Si O O O Hf Hf O Hf Hf O Hf Hf O O O O O O O O O Hf Hf Hf O O O O O O O Hf Hf Hf Hf O O O O Hf O O O Hf O O Hf O O O O O Hf O O O O O Hf O O O O Hf O Hf Hf Hf Hf O O O O O Hf O Ba O Ba O O O Ba Ba O Ba Ba O Ba O Ba Ba O Ba O O O Ba Ba", "tags": "111110010000110110011101010101100001001110000101001011000001110010111011222111211211211111222111121211121212111112122212112122121112111112111221111111111111111111111111", "positions_angstrom": [[6.694, 5.188, 9.677], [1.407, 7.623, 10.802], [1.902, 4.248, 10.864], [1.606, 10.148, 16.77], [7.218, 0.86, 9.852], [4.228, 0.771, 6.268], [3.615, 0.023, 8.623], [0.214, 6.57, 10.482], [8.544, 1.323, 6.384], [1.654, 8.799, 6.888], [7.317, 7.693, 6.365], [6.32, 3.353, 6.42], [6.422, 5.536, 12.635], [5.691, 4.161, 12.988], [10.498, 6.438, 8.809], [5.183, 4.845, 9.311], [7.408, 3.704, 9.828], [3.289, 8.769, 6.719], [4.272, 9.977, 7.238], [6.736, 5.985, 11.074], [9.271, 0.778, 14.336], [0.791, 9.667, 12.242], [1.027, 1.058, 6.099], [6.41, 2.374, 9.488], [3.034, 5.487, 8.285], [5.26, 2.198, 10.537], [7.544, 6.204, 7.008], [9.506, 6.932, 11.567], [8.376, 9.32, 8.248], [10.494, 1.701, 13.939], [0.223, 4.567, 15.225], [3.107, 3.1, 7.394], [0.102, 6.146, 7.23], [7.594, 2.522, 5.835], [7.888, 10.376, 5.968], [1.429, 1.124, 14.553], [9.104, 5.886, 6.701], [1.35, 9.315, 8.43], [2.089, 1.098, 16.103], [9.626, 10.494, 10.315], [0.541, 5.11, 11.073], [2.081, 4.222, 7.929], [1.308, 1.248, 7.705], [0.946, 4.78, 6.922], [2.177, 1.953, 5.321], [2.214, 3.394, 12.148], [8.712, 1.345, 8.028], [9.151, 6.464, 13.129], [7.343, 9.203, 6.968], [6.665, 4.953, 6.428], [3.352, 6.383, 18.461], [1.139, 9.95, 5.841], [3.644, 1.437, 16.013], [3.96, 5.915, 9.521], [8.544, 0.18, 9.152], [5.803, 9.532, 7.36], [6.145, 2.661, 7.899], [0.892, 7.412, 6.58], [7.179, 6.339, 8.587], [0.028, 1.633, 12.259], [1.632, 3.604, 9.377], [0.365, 0.392, 11.288], [2.012, 0.276, 8.816], [4.918, 3.121, 5.583], [3.131, 5.363, 10.837], [10.025, 1.533, 5.739], [1.633, 0.74, 10.311], [2.01, 8.494, 12.074], [5.675, 6.823, 13.257], [3.613, 2.255, 6.094], [4.424, 7.402, 9.609], [2.037, 7.768, 13.51], [2.06, 9.63, 24.83], [9.066, 7.958, 25.96], [0.327, 5.522, 24.352], [0.285, 6.415, 22.478], [9.021, 2.646, 23.783], [8.104, 8.856, 19.203], [9.076, 4.532, 24.857], [3.524, 5.938, 20.41], [5.467, 7.886, 22.257], [7.317, 6.713, 26.088], [5.57, 1.961, 21.687], [7.371, 1.175, 23.516], [5.564, 1.566, 25.534], [3.949, 1.801, 19.219], [1.91, 2.035, 21.675], [9.753, 4.527, 19.606], [3.826, 3.666, 23.088], [7.161, 8.964, 22.172], [3.807, 0.231, 25.367], [7.308, 0.23, 25.379], [5.564, 7.967, 25.954], [0.128, 2.01, 19.638], [3.787, 1.262, 23.637], [7.684, 2.449, 19.683], [5.089, 6.165, 16.304], [3.819, 9.153, 26.67], [5.211, 7.255, 20.3], [9.067, 1.562, 25.55], [0.225, 0.503, 21.442], [0.271, 0.437, 18.201], [3.844, 2.741, 20.876], [3.827, 5.525, 24.35], [3.818, 6.282, 22.432], [2.066, 1.566, 25.532], [7.338, 6.378, 22.467], [2.055, 7.06, 24.153], [9.018, 3.146, 18.098], [9.281, 2.107, 21.8], [7.164, 7.366, 18.18], [7.306, 3.69, 17.394], [2.12, 2.571, 23.762], [5.577, 4.539, 24.847], [0.232, 9.131, 22.377], [0.306, 0.228, 25.377], [5.557, 7.059, 24.148], [3.816, 6.711, 26.091], [4.805, 9.047, 17.291], [0.312, 9.148, 26.679], [6.666, 10.284, 19.588], [7.417, 1.101, 21.03], [7.306, 9.151, 26.679], [3.74, 8.922, 22.217], [2.076, 4.536, 24.849], [0.317, 6.708, 26.097], [7.323, 3.681, 23.239], [7.332, 5.523, 24.35], [0.332, 3.714, 23.095], [9.668, 9.117, 18.025], [9.044, 1.258, 17.528], [5.566, 9.631, 24.818], [5.131, 7.26, 17.87], [2.04, 7.362, 20.524], [0.394, 3.536, 20.909], [8.913, 7.9, 22.28], [5.573, 2.581, 23.73], [2.063, 7.962, 25.959], [9.007, 10.252, 20.66], [8.939, 7.435, 20.353], [0.375, 1.128, 23.563], [9.07, 7.055, 24.152], [9.06, 9.626, 24.833], [1.88, 7.959, 22.364], [10.298, 3.234, 14.382], [7.23, 5.079, 20.285], [1.254, 2.049, 17.145], [3.309, 5.401, 13.599], [1.196, 10.19, 19.886], [5.76, 0.149, 13.25], [3.404, 9.238, 11.846], [3.677, 1.368, 12.284], [3.327, 3.867, 17.393], [4.761, 4.352, 20.153], [5.826, 8.729, 11.027], [7.479, 5.709, 15.792], [2.165, 4.328, 20.37], [3.678, 9.791, 19.588], [1.769, 4.736, 15.574], [7.289, 1.941, 12.75], [10.462, 9.027, 14.847], [9.856, 4.582, 16.635], [0.453, 6.723, 18.646], [8.581, 7.698, 13.952], [7.998, 5.282, 13.136], [10.282, 5.791, 14.168], [6.106, 1.258, 17.447], [4.626, 8.918, 14.542]]}, "structure_after_r2SCAN": {"cell_angstrom": [10.5, 10.5, 32.0], "elements": "Si O Si O O O O Si Si Si O Si Si O O O O O Si O O O Si Si O O Si O O Si Si O Si O O O O O Si O O Si O O O O O Si Si O O O O Si Si O O O O O O Si Si O O O O Si O Si O O O Hf Hf O Hf Hf O Hf Hf O O O O O O O O O Hf Hf Hf O O O O O O O Hf Hf Hf Hf O O O O Hf O O O Hf O O Hf O O O O O Hf O O O O O Hf O O O O Hf O Hf Hf Hf Hf O O O O O Hf O Ba O Ba O O O Ba Ba O Ba Ba O Ba O Ba Ba O Ba O O O Ba Ba", "tags": "111110010000110110011101010101100001001110000101001011000001110010111011222111211211211111222111121211121212111112122212112122121112111112111221111111111111111111111111", "positions_angstrom": [[6.67, 5.194, 9.659], [1.34, 7.691, 10.796], [1.874, 4.294, 10.856], [1.407, 10.345, 16.646], [7.228, 0.873, 9.858], [4.228, 0.771, 6.268], [3.615, 0.023, 8.623], [0.177, 6.611, 10.454], [8.544, 1.323, 6.384], [1.654, 8.799, 6.888], [7.317, 7.693, 6.365], [6.32, 3.353, 6.42], [6.305, 5.565, 12.59], [5.578, 4.204, 12.993], [10.498, 6.438, 8.809], [5.166, 4.846, 9.285], [7.399, 3.718, 9.831], [3.289, 8.769, 6.719], [4.272, 9.977, 7.238], [6.643, 6.005, 11.045], [9.212, 0.889, 14.219], [0.766, 9.768, 12.227], [1.027, 1.058, 6.099], [6.415, 2.384, 9.482], [3.034, 5.487, 8.285], [5.263, 2.216, 10.528], [7.544, 6.204, 7.008], [9.395, 6.966, 11.432], [8.376, 9.32, 8.248], [10.406, 1.842, 13.796], [0.015, 4.725, 15.075], [3.107, 3.1, 7.394], [0.102, 6.146, 7.23], [7.594, 2.522, 5.835], [7.888, 10.376, 5.968], [1.341, 1.272, 14.388], [9.104, 5.886, 6.701], [1.35, 9.315, 8.43], [1.921, 1.27, 15.954], [9.637, 10.467, 10.285], [0.535, 5.178, 11.087], [2.081, 4.222, 7.929], [1.308, 1.248, 7.705], [0.946, 4.78, 6.922], [2.177, 1.953, 5.321], [2.161, 3.447, 12.15], [8.712, 1.345, 8.028], [9.008, 6.571, 12.994], [7.343, 9.203, 6.968], [6.665, 4.953, 6.428], [2.96, 6.644, 18.174], [1.139, 9.95, 5.841], [3.472, 1.627, 15.87], [3.958, 5.933, 9.507], [8.544, 0.18, 9.152], [5.803, 9.532, 7.36], [6.145, 2.661, 7.899], [0.892, 7.412, 6.58], [7.179, 6.339, 8.587], [-0.06, 1.743, 12.127], [1.61, 3.632, 9.381], [0.341, 0.465, 11.24], [2.012, 0.276, 8.816], [4.918, 3.121, 5.583], [3.12, 5.393, 10.823], [10.025, 1.533, 5.739], [1.63, 0.788, 10.292], [1.958, 8.578, 12.035], [5.573, 6.863, 13.204], [3.613, 2.255, 6.094], [4.423, 7.421, 9.586], [1.983, 7.87, 13.479], [1.63, 9.902, 24.529], [8.636, 8.23, 25.66], [-0.103, 5.794, 24.051], [-0.121, 6.665, 22.188], [8.592, 2.92, 23.49], [7.76, 9.141, 18.919], [8.646, 4.804, 24.557], [3.089, 6.203, 20.114], [5.017, 8.159, 21.962], [6.887, 6.985, 25.787], [5.155, 2.256, 21.407], [6.941, 1.455, 23.226], [5.134, 1.838, 25.234], [3.541, 2.043, 18.992], [1.473, 2.315, 21.401], [9.326, 4.82, 19.354], [3.396, 3.936, 22.804], [6.703, 9.256, 21.9], [3.377, 0.502, 25.066], [6.878, 0.502, 25.078], [5.134, 8.238, 25.653], [-0.298, 2.303, 19.339], [3.357, 1.534, 23.342], [7.261, 2.714, 19.396], [4.77, 6.42, 16.095], [3.389, 9.424, 26.37], [4.796, 7.512, 20.007], [8.637, 1.834, 25.25], [-0.205, 0.776, 21.172], [-0.065, 0.737, 17.92], [3.409, 3.017, 20.607], [3.397, 5.797, 24.05], [3.393, 6.552, 22.134], [1.636, 1.838, 25.232], [6.906, 6.667, 22.176], [1.625, 7.331, 23.853], [8.627, 3.412, 17.846], [8.859, 2.392, 21.505], [6.82, 7.615, 17.944], [6.928, 3.95, 17.106], [1.687, 2.85, 23.474], [5.147, 4.811, 24.547], [-0.191, 9.4, 22.111], [-0.124, 0.5, 25.077], [5.127, 7.33, 23.847], [3.386, 6.983, 25.79], [4.504, 9.283, 17.055], [-0.118, 9.42, 26.378], [6.286, 10.553, 19.288], [6.977, 1.375, 20.729], [6.876, 9.423, 26.378], [3.299, 9.191, 21.911], [1.646, 4.808, 24.548], [-0.113, 6.979, 25.796], [6.896, 3.963, 22.934], [6.902, 5.794, 24.049], [-0.104, 3.988, 22.816], [9.321, 9.39, 17.736], [8.715, 1.547, 17.227], [5.136, 9.903, 24.518], [4.778, 7.508, 17.668], [1.603, 7.623, 20.212], [-0.036, 3.812, 20.633], [8.459, 8.218, 21.999], [5.15, 2.857, 23.439], [1.633, 8.234, 25.658], [8.578, 10.506, 20.428], [8.55, 7.729, 20.091], [-0.065, 1.401, 23.276], [8.64, 7.327, 23.852], [8.63, 9.898, 24.532], [1.432, 8.213, 22.052], [10.167, 3.376, 14.223], [6.809, 5.35, 20.016], [1.04, 2.253, 16.921], [3.183, 5.494, 13.569], [0.789, 10.487, 19.637], [5.711, 0.247, 13.254], [3.356, 9.305, 11.784], [3.655, 1.457, 12.269], [3.192, 4.091, 17.172], [4.332, 4.615, 19.85], [5.801, 8.797, 11.0], [7.204, 6.052, 15.628], [1.742, 4.602, 20.109], [3.248, 10.046, 19.247], [1.534, 4.92, 15.509], [7.244, 2.034, 12.707], [10.333, 9.124, 14.717], [9.555, 4.779, 16.421], [0.081, 6.926, 18.309], [8.426, 7.849, 13.744], [7.884, 5.364, 13.097], [10.161, 5.969, 14.03], [5.836, 1.432, 17.08], [4.44, 8.981, 14.397]]}, "run_times": ["melt and quench of 2 cells with the learned potential PET-MAD, 64 runs (168 atoms): 2,013 to 5,289 s each on 4 vCPUs (AMD EPYC, Intel Xeon).", "r²SCAN relaxation, 127 runs (168 atoms): 137 to 1,746 s each on 16 vCPUs (AMD EPYC, Intel Xeon).", "HSE06 single point, 4 runs (168 atoms): 495 to 1,125 s each on 16 vCPUs (AMD EPYC, Intel Xeon).", "r²SCAN relaxation (168 atoms): 643 s on 16 vCPUs (AMD EPYC)."]}